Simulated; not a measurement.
{"subject": "Diffusion of one Co adatom on one layer of pseudomorphic Au on Ru(0001)", "series": ["Adatoms on one layer of pseudomorphic Au on Ru(0001), in which the adatom changes", "Co adatoms on Ru(0001), with a pseudomorphic cap beneath them, in which the cap changes"], "substrate": "The cell has Au₁₆Ru₄₈ and one adatom, in 10.79 × 10.79 Å at 60°, and is 21.9 Å high. It was cut from the hcp crystal (a = 2.697 Å in r²SCAN+rVV10, and r²SCAN+rVV10's c/a of 1.577), with close-packed rows along x, and its lowest 32 atoms are held. The added element's arrangement is a chosen model, begun on the sites that continue the metal's own stacking, and wasn't compared with others, such as mixed, clustered or misfitted ones. The clean slab was relaxed in each semilocal method, also from one random shake, which found nothing lower by over 0.02 eV. No other reconstruction was tried, whatever the real face does.", "method": {"r²SCAN+rVV10": "Plane-wave PAW in the DFT code, with a cutoff of 510 eV (the middle of a smooth one), 3 × 3 k-points centred on Γ, Gaussian smearing of 0.15 eV extrapolated to zero, and a dipole correction. Spin is collinear, with a free moment. Each site and saddle is converged to 0.03 eV/Å on DFT's own forces, and each saddle's DFT curvature along its path is negative or nearly zero, unless a doubt says otherwise. Forces had an SCF tolerance of 1e-6 eV an atom, which is looser than the default. Each energy had the default, and the program's search for lower electronic states.", "PBEsol": "Converged in the same way at its own lattice constant (-0.2%), with a cutoff of 420 eV. r²SCAN+rVV10's points didn't give its barriers, so it had a search of its own, from those paths.", "RPBE": "Converged in the same way at its own lattice constant (+1.4%), with a cutoff of 420 eV. r²SCAN+rVV10's points didn't give its barriers, so it had a search of its own, from those paths.", "search": "The learned potential PET-OMat-S v1.0.0, corrected to this case's 48 r²SCAN+rVV10 points, proposed the structures. From 6 unlike places it found 3 sites and traced 3 paths between sites, and 6 exchanges with one surface atom, of which DFT followed the lowest if it came within about 0.6 eV of the hops. Every energy here is DFT's, but which sites a saddle joins, and the stability of each point in other directions, rest on that corrected potential.", "left_out": "The energies have no zero-point or thermal part, and no spin–orbit coupling. The cell is neutral, and the surface has no defects but those named."}, "known_errors": ["No measurement on a strained, capped, alloyed or partly covered metal was compared. Against 87 measured barriers on flat faces, mostly of metals, r²SCAN+rVV10's median error is 26% (0.08 eV), more often too high than too low, which misses our mark of 20%. Between cases that share an adatom or a substrate and differ by over 0.1 eV, it has the right order in 169 of 186 pairs, with a mean error of 47% of the mean difference. The measurements have errors too, and those of different laboratories sometimes differ severalfold. On the 67 that all three have, the median errors are 25% in r²SCAN+rVV10, 26% in PBEsol and 19% in RPBE.", "Against 26 measured adsorption energies of metal atoms, nearly all on metals, r²SCAN+rVV10's median error is 26% (0.53 eV; always guessing the measured median gives 15%), and it binds too strongly in 21. That misses our mark of 10%.", "A harder search from other starts, begun on another potential, was made for 24 random cases of this sort. It changed none of 31 barriers by over 0.03 eV, and 2 more had a value in only one of the searches. Rearranged structures are only met by chance, and it met one over 0.1 eV below the usual search's lowest in 1 of those cases. In one its lowest site was 1.6 eV (20%) higher.", "In 15 random cases on flat metals, two more layers with a finer k-mesh and more vacuum changed barriers by a mean of 0.01 eV (2% of their mean size) and at most 0.03 eV, and adsorption energies by a mean of 0.04 eV (1% or less of their mean size) and at most 0.14 eV. In 1 case the larger cell gave no barrier. In one more the two cells' lowest sites were unlike structures, 2.8 eV apart.", "In 11 random cases on flat metals, a wider cell changed barriers by a mean of 0.01 eV (3% of their mean size) and at most 0.07 eV, and adsorption energies by a mean of 0.04 eV (1% of their mean size) and at most 0.11 eV. In one more the two cells' lowest sites were unlike structures, 1.1 eV apart."], "meanings": "An adsorption energy is from the clean slab and the free atom, and is negative where the atom binds. A barrier for hopping is the highest saddle on the lowest route that was found from the adatom's lowest site to a copy of it, less that site's energy. A structure counts as rearranged, and not as a site, if an atom of the slab has left its place, or if the adatom lies over 2 Å below where it would touch the slab from above (by covalent radii). In an exchange the adatom takes a surface atom's place, and that atom becomes the adatom. Its barrier also counts from the lowest site.", "doubts": ["Some of these results are doubtful; see the notes after them."], "energies_eV": {"barrier for hopping, in the easiest direction": {"r²SCAN+rVV10": 0.081, "PBEsol": 0.097, "RPBE": 0.111}, "barrier for exchange with a surface atom": {"r²SCAN+rVV10": 0.856, "PBEsol": 0.934, "RPBE": 0.459}, "adsorption energy": {"r²SCAN+rVV10": -2.815, "PBEsol": -2.947, "RPBE": -2.099}, "energy after an exchange, from the adatom's lowest site": {"r²SCAN+rVV10": -1.257}}, "agreement_between_methods": ["The barrier for hopping spans 0.030 eV among these 3 methods, or 31% of their mean size.", "The adsorption energy spans 0.848 eV among these 3 methods, or 32% of their mean size.", "Of the easiest hop and exchange, the easiest hop is lower in r²SCAN+rVV10, PBEsol and RPBE.", "They agree on the sign of each energy that more than one of them gives."], "rates_per_second": {"about": "At 25, 100, 250 and 400 °C, for crossing one copy of that saddle from the site that its barrier counts from, by transition-state theory with no tunnelling or recrossing. Every method takes r²SCAN+rVV10's prefactors, which treat the adatom alone, on a held slab, as a quantum harmonic oscillator. The prefactors haven't been checked against measurements, and an error of 0.1 eV in a barrier changes a rate 49-fold at 25 °C and 5.6-fold at 400 °C.", "hopping, in the easiest direction": {"prefactor": "2.4e12, 2.4e12, 2.4e12, 2.4e12 (from vibrations of 2.9, 2.9 and 6.0 THz at the site, and 3.4 and 6.0 THz across the saddle)", "note": "The barrier is under 3 kT from 100 °C in r²SCAN+rVV10, and from 250 °C in PBEsol and RPBE. The motion is then no longer by separate hops, and the rate is only a scale.", "r²SCAN+rVV10": "1.0e11, 1.9e11, 3.9e11, 5.9e11", "PBEsol": "5.5e10, 1.2e11, 2.8e11, 4.5e11", "RPBE": "3.2e10, 7.6e10, 2.0e11, 3.5e11", "fastest_over_slowest": "3.2, 2.5, 1.9, 1.7"}, "exchange with a surface atom": {"prefactor": "2.4e12, 2.4e12, 2.4e12, 2.4e12 (assumed to be that for hopping in the easiest direction, so these rates may be tenfold off or more)", "r²SCAN+rVV10": "8.1e-3, 6.5e0, 1.4e4, 9.3e5", "PBEsol": "3.9e-4, 5.8e-1, 2.4e3, 2.4e5", "RPBE": "4.2e4, 1.5e6, 9.0e7, 8.7e8", "fastest_over_slowest": "1.1e8, 2.6e6, 3.8e4, 3.6e3"}}, "routes_in_r²SCAN+rVV10": {"barrier for hopping, in the easiest direction": "Routes of this height span the whole plane. On the corrected potential one of them has 4 moves, of 0.7, 0.9, 0.9 and 0.7 Å, and advances by (1.3, -2.3) Å.", "barrier for exchange with a surface atom": "On the corrected potential the Au atom that is pushed out ends 2.3 Å from where the adatom was."}, "sites_and_saddles_in_r²SCAN+rVV10": {"lowest site": {"place": "an fcc hollow (above no atom of the second layer)", "nearest_neighbours_A": "3 Au at 2.55", "height_over_the_clean_slab's_outermost_atom_A": 2.0, "most_displaced_atom_of_the_slab": "Au, by 0.03 Å", "adatom's_Bader_charge_e": 0.45, "adatom's_Hirshfeld_moment_muB": 2.17, "cell's_moment_muB": 2.18, "change_in_the_work_function_eV": -0.6, "atoms_around_the_adatom_A": "Co 0.00 0.00 0.00; Au -1.37 0.79 -2.00; Au 0.00 -1.58 -2.00; Au 1.37 0.79 -2.00; Au -2.70 -1.56 -1.97; Au 0.00 3.12 -1.97; Au 2.70 -1.56 -1.97"}, "saddle of the hop": {"energy_over_the_lowest_site_eV": 0.081, "place": "a bridge", "nearest_neighbours_A": "2 Au at 2.51, 1 Au at 2.79", "height_over_the_clean_slab's_outermost_atom_A": 1.99, "most_displaced_atom_of_the_slab": "Au, by 0.29 Å", "adatom's_Bader_charge_e": 0.46, "adatom's_Hirshfeld_moment_muB": 2.18, "cell's_moment_muB": 2.2, "change_in_the_work_function_eV": -0.58, "adatom's_rough_share_of_the_motion_along_the_path": 0.89, "atoms_around_the_adatom_A": "Co 0.00 0.00 0.00; Au -0.61 1.25 -2.09; Au 0.77 -1.15 -2.09; Au -1.92 -1.11 -1.70; Au 2.09 1.20 -1.80; Au -3.29 1.21 -1.99; Au -0.60 -3.46 -1.99; Au 3.47 -1.12 -1.99; Au 0.77 3.56 -1.98"}, "saddle of the exchange": {"energy_over_the_lowest_site_eV": 0.856, "nearest_neighbours_A": "1 Au at 2.42, 2 Au at 2.51", "height_over_the_clean_slab's_outermost_atom_A": 1.79, "most_displaced_atom_of_the_slab": "Au, by 2.23 Å, with its neighbours 1 Co at 2.42, 2 Au at 2.71 Å", "adatom's_Bader_charge_e": 0.56, "adatom's_Hirshfeld_moment_muB": 2.26, "cell's_moment_muB": 2.35, "change_in_the_work_function_eV": -0.25, "adatom's_rough_share_of_the_motion_along_the_path": 0.48, "atoms_around_the_adatom_A": "Co 0.00 0.00 0.00; Au 0.00 -2.41 0.14; Au -1.33 0.99 -1.88; Au 1.33 0.99 -1.88; Au 2.58 -1.32 -1.76; Au -2.58 -1.32 -1.76; Au 0.00 3.36 -1.77"}, "end of the exchange": {"energy_over_the_lowest_site_eV": -1.257, "nearest_neighbours_A": "1 Au at 2.48, 2 Ru at 2.53, 1 Ru at 2.55, 2 Au at 2.66, 2 Au at 2.68, 2 Au at 2.73", "height_over_the_clean_slab's_outermost_atom_A": -0.46, "most_displaced_atom_of_the_slab": "Au, by 2.03 Å, with its neighbours 1 Co at 2.48, 2 Au at 2.81 Å", "place": "in the place of the atom that it pushed out", "adatom's_Bader_charge_e": 0.48, "adatom's_Hirshfeld_moment_muB": 1.85, "cell's_moment_muB": 1.71, "change_in_the_work_function_eV": -0.13, "atoms_around_the_adatom_A": "Co 0.00 0.00 0.00; Au 0.00 -0.75 2.36; Ru 1.36 0.76 -1.99; Ru -1.36 0.76 -1.99; Ru 0.00 -1.59 -2.00; Au 1.32 2.26 0.46; Au -1.32 2.26 0.46; Au 2.64 -0.04 0.49; Au -2.64 -0.04 0.49; Au 1.33 -2.34 0.46; Au -1.33 -2.34 0.46; Ru 0.00 3.09 -1.99; Ru 2.69 -1.59 -1.99; Ru -2.70 -1.59 -1.99; Ru 0.00 -0.03 -4.03"}, "other site 1": {"energy_over_the_lowest_site_eV": 0.035, "place": "an hcp hollow (above an atom of the second layer)", "nearest_neighbours_A": "3 Au at 2.55", "height_over_the_clean_slab's_outermost_atom_A": 2.01, "most_displaced_atom_of_the_slab": "Au, by 0.03 Å", "adatom's_Bader_charge_e": 0.46, "adatom's_Hirshfeld_moment_muB": 2.19, "cell's_moment_muB": 2.16, "change_in_the_work_function_eV": -0.6, "atoms_around_the_adatom_A": "Co 0.00 0.00 0.00; Au -1.37 -0.79 -2.00; Au 0.00 1.58 -2.01; Au 1.37 -0.79 -2.01; Au -2.70 1.56 -2.00; Au 0.00 -3.12 -2.00; Au 2.70 1.56 -2.00"}, "other site 2": {"energy_over_the_lowest_site_eV": 0.072, "place": "a bridge", "nearest_neighbours_A": "2 Au at 2.52, 1 Au at 2.75, 1 Au at 2.79", "height_over_the_clean_slab's_outermost_atom_A": 1.99, "most_displaced_atom_of_the_slab": "Au, by 0.63 Å", "adatom's_Bader_charge_e": 0.48, "adatom's_Hirshfeld_moment_muB": 2.16, "cell's_moment_muB": 2.18, "change_in_the_work_function_eV": -0.51, "atoms_around_the_adatom_A": "Co 0.00 0.00 0.00; Au 0.55 -1.26 -2.11; Au -0.82 1.11 -2.11; Au 1.89 1.09 -1.68; Au -2.11 -1.22 -1.36; Au 3.27 -1.23 -1.99; Au 0.57 3.44 -1.99; Au -0.80 -3.56 -2.00; Au -3.49 1.08 -2.00"}}, "in_the_other_searches": {"PBEsol": {"lowest site": {"place": "an fcc hollow (above no atom of the second layer)", "nearest_neighbours_A": "3 Au at 2.51", "size_of_the_adatom's_moment_muB": 2.15}, "saddle of the easiest hop": {"place": "a bridge", "nearest_neighbours_A": "2 Au at 2.47, 1 Au at 2.76", "size_of_the_adatom's_moment_muB": 2.16}}, "RPBE": {"lowest site": {"nearest_neighbours_A": "2 Au at 2.60, 1 Au at 2.66, 1 Au at 2.69", "size_of_the_adatom's_moment_muB": 2.15}, "saddle of the easiest hop": {"place": "0.3 Å from an hcp hollow (above an atom of the second layer)", "nearest_neighbours_A": "2 Au at 2.59, 1 Au at 2.66", "size_of_the_adatom's_moment_muB": 2.19}}}, "clean_surface": {"work_function_eV": {"r²SCAN+rVV10": 5.12, "PBEsol": 5.16, "RPBE": 4.87}, "top_layer's_d_band_centre_from_the_Fermi_level_eV": {"r²SCAN+rVV10": {"Au": -4.28}}}, "free_atom": {"moment_muB": {"r²SCAN+rVV10": 3.0, "PBEsol": 3.0, "RPBE": 3.0}}, "notes_on_the_results": {"doubts": ["The separate search in RPBE gave a lower barrier for exchange with a surface atom. Its saddle isn't quite r²SCAN+rVV10's, so the difference may be a missed path's, and not the functional's."]}, "run_times": ["r²SCAN+rVV10 relaxation of a bulk metal in the DFT code (2 atoms): 12 s on 8 vCPUs (AMD EPYC).", "r²SCAN+rVV10 relaxation of a clean slab (64 atoms): 328 s on 16 vCPUs (AMD EPYC).", "search for sites and paths on the learned potential PET-OMat-S v1.0.0 (65 atoms): 587 s on 8 vCPUs (AMD EPYC).", "r²SCAN+rVV10 single points that steer the search in the DFT code, 15 runs (65 atoms): 232 to 2,032 s each on 16 vCPUs (AMD EPYC, AMD EPYC 9755, Intel Xeon, Intel Xeon 6975P-C).", "search for sites and paths on the learned potential PET-OMat-S v1.0.0, corrected to the DFT points so far, 3 runs (65 atoms): 196 to 587 s each on 16 vCPUs (AMD EPYC, Intel Xeon).", "search for sites and paths on the learned potential PET-OMat-S v1.0.0, corrected to the DFT points so far, 30 runs (65 atoms): 71 to 530 s each on 8 vCPUs (AMD EPYC, Intel Xeon).", "r²SCAN+rVV10 points that settle a minimum, and its search for lower states, in the DFT code, 4 runs (65 atoms): 1,373 to 2,193 s each on 16 vCPUs (AMD EPYC 9755, Intel Xeon, Intel Xeon 6975P-C).", "r²SCAN+rVV10 points that settle a saddle, and its search for lower states, in the DFT code, 3 runs (65 atoms): 1,262 to 9,094 s each on 16 vCPUs (Intel Xeon).", "r²SCAN+rVV10 single point of a clean slab, with the search for lower states, in the DFT code (64 atoms): 634 s on 16 vCPUs (Intel Xeon 6975P-C).", "r²SCAN+rVV10 states of a free atom in the DFT code (1 atoms): 152 s on 8 vCPUs (AMD EPYC).", "r²SCAN+rVV10 single points for the adatom's vibrations in the DFT code, 2 runs (65 atoms): 2,032 to 4,615 s each on 16 vCPUs (Intel Xeon).", "PBEsol relaxation of a bulk metal in the DFT code (2 atoms): 8 s on 8 vCPUs (AMD EPYC).", "PBEsol relaxation of a clean slab, 2 runs (64 atoms): 17 to 185 s each on 16 vCPUs (AMD EPYC).", "PBEsol single point of a clean slab, with the search for lower states, in the DFT code (64 atoms): 169 s on 16 vCPUs (AMD EPYC).", "PBEsol states of a free atom in the DFT code (1 atoms): 26 s on 8 vCPUs (AMD EPYC).", "PBEsol points that settle a minimum, and its search for lower states, in the DFT code, 3 runs (65 atoms): 279 to 2,015 s each on 16 vCPUs (AMD EPYC, Intel Xeon).", "PBEsol points that settle a saddle, and its search for lower states, in the DFT code, 3 runs (65 atoms): 482 to 2,065 s each on 16 vCPUs (AMD EPYC, Intel Xeon).", "PBEsol single points that steer the search in the DFT code (65 atoms): 348 s on 16 vCPUs (Intel Xeon 6975P-C).", "RPBE relaxation of a bulk metal in the DFT code (2 atoms): 8 s on 8 vCPUs (AMD EPYC).", "RPBE relaxation of a clean slab, 2 runs (64 atoms): 18 to 191 s each on 16 vCPUs (AMD EPYC).", "RPBE single point of a clean slab, with the search for lower states, in the DFT code (64 atoms): 178 s on 16 vCPUs (AMD EPYC).", "RPBE states of a free atom in the DFT code (1 atoms): 30 s on 8 vCPUs (AMD EPYC).", "RPBE points that settle a minimum, and its search for lower states, in the DFT code, 4 runs (65 atoms): 491 to 1,731 s each on 16 vCPUs (AMD EPYC, Intel Xeon, Intel Xeon 6975P-C).", "RPBE points that settle a saddle, and its search for lower states, in the DFT code, 5 runs (65 atoms): 641 to 1,641 s each on 16 vCPUs (AMD EPYC, Intel Xeon).", "RPBE single points that steer the search in the DFT code, 7 runs (65 atoms): 116 to 448 s each on 16 vCPUs (AMD EPYC, AMD EPYC 9755, Intel Xeon).", "r²SCAN+rVV10 points that settle a minimum, and its search for lower states, in the DFT code, 2 runs (65 atoms): 63 to 91 s each on one H100.", "r²SCAN+rVV10 points that settle a saddle, and its search for lower states, in the DFT code (65 atoms): 72 s on one H100.", "r²SCAN+rVV10 single points that steer the search in the DFT code (65 atoms): 23 s on one H100.", "PBEsol points that settle a saddle, and its search for lower states, in the DFT code, 4 runs (65 atoms): 39 to 66 s each on one H100.", "PBEsol single points that steer the search in the DFT code, 2 runs (65 atoms): 15 to 18 s each on one H100.", "PBEsol points that settle a minimum, and its search for lower states, in the DFT code, 2 runs (65 atoms): 34 to 50 s each on one H100.", "RPBE points that settle a saddle, and its search for lower states, in the DFT code, 4 runs (65 atoms): 42 to 64 s each on one H100.", "RPBE single points that steer the search in the DFT code, 8 runs (65 atoms): 13 to 30 s each on one H100.", "RPBE points that settle a minimum, and its search for lower states, in the DFT code (65 atoms): 38 s on one H100."]}